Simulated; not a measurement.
{"formula": "Sr(N3)2", "space_group": "Fddd", "property": "the electronic and static permittivities, Born charges and optical vibrations at Γ", "method": {"name": "the dielectric response, starting from the crystal as relaxed in LDA", "program": "our DFT code", "run_in": "LDA", "as_run": ["Our DFT code calculated the response to a field and the vibrations at Γ by perturbation theory in LDA, for the relaxed crystal."], "by_quantity": ["birefringence: LDA, of the electrons alone, at long wavelengths; in size", "refractive index: LDA, of the electrons alone, at long wavelengths"], "in_general": "Perturbation theory gives the electronic permittivity and, except in most magnets, the Born charges. Where it can't take the ground state's functional, another stands in. Harmonic vibrations give the ions' part. Against measurements, r²SCAN's electronic permittivity was typically 5% off (HSE06's 2%), at worst 31% high or 66% low, and the top frequency 3%. Across 120 crystals, r²SCAN's static permittivity was typically 4% off below 20, and 21% above. Our DFT code gives the electrons' response and force constants. A repeat uses VASP. Our own scripts take slopes where runs give only forces or Berry phases, impose symmetry and sum rules, find the modes, and apply Gonze and Lee's formulas."}, "notes": ["Our DFT code calculated the response to a field and the vibrations at Γ by perturbation theory in LDA, for the relaxed crystal."], "values": {"electronic_permittivity": 3.18, "static_permittivity": 6.1, "refractive_index": 1.782, "birefringence": 0.41, "lowest_optical_vibration_at_Γ_in_cm⁻¹": 50, "highest_vibration_at_Γ_without_the_longitudinal_shift_in_cm⁻¹": 2214, "highest_vibration_at_Γ_with_the_longitudinal_shift_in_cm⁻¹": 2275}, "structure": {"origin_choice": 2, "cell": {"a": 6.007, "b": 11.369, "c": 11.301}, "sites": [["Sr", "8a", 0.125, 0.125, 0.125], ["N", "16g", 0.125, 0.125, 0.5005], ["N", "32h", 0.021, 0.3071, 0.998]], "relaxed_in": "LDA", "starting_structure": "a measured one from the Crystallography Open Database"}, "notes_on_the_results": {"notes": ["Electronic permittivity ε∞, with the ions held: 3.84 along a, 3.29 along b and 2.40 along c, with a mean of 3.18. Well below the gap and above the vibrations, the mean gives a refractive index of 1.782, and the birefringence is 0.410.", "Born charges in e, as means over directions: Sr +2.78 (principal values +2.25, +2.85 and +3.24), N1 +1.25 (principal values −0.02, +0.07 and +3.69), N2 −1.32 (principal values −2.74, −0.79 and −0.42).", "Static permittivity, with the ions free and the cell held: 7.80 along a, 6.07 along b and 4.53 along c, with a mean of 6.13. Of the 2.95 that the ions add to the mean, 1.16 comes from the vibration at 199 cm⁻¹ (kinetic energy 53% N and 47% Sr), 0.54 from that at 147 cm⁻¹ (60% N and 40% Sr) and 0.49 from that at 167 cm⁻¹ (78% N and 22% Sr). The polar vibrations' mean frequency, weighted by what each adds and taken over inverse squares, is 189 cm⁻¹. That leaves out those under 147 cm⁻¹, which together add only 0.05.", "Optical vibrations at Γ, without the longitudinal shift, run from 50 to 2214 cm⁻¹, and number 39. The lowest one's kinetic energy is 99% N, and the highest one's 100% N. With the field that a long polar wave brings, the highest frequency in any direction is 2275 cm⁻¹."]}, "run_times": {"this_calculation": ["Our DFT code, LDA DFPT Γ-point phonons, permittivity and Born charges with their ground state (14 atoms, 45 k-points, 45-point k-mesh for the density and further k-points of its own for the field's response): 52 s on 16 vCPUs (Intel Xeon)."]}}